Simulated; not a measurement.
{"formula": "TiVRh2", "space_group": "Amm2", "property": "relaxed structure and formation energy", "method": {"name": "r²SCAN", "program": "dft", "known_error": "On magnetic metals in our tests, it missed measured formation enthalpies by 0.08 eV per atom and volumes by 2% on average. Its competing phases and elements may have used any of our builds. Put on one zero, their energies agreed within 0.13 meV per atom in nine of ten, but about one magnetic run in fifty ended in another state."}, "notes": ["A learned potential took the relaxation's first steps, and DFT finished it. No distortion of lower symmetry was looked for, except any that an order of spins or orbitals brings, so the crystal may be unstable against one.", "The hull is built from a list of measured and predicted phases of these elements, in the same method. Most of those were relaxed by a learned potential and then loosely by DFT, which in a few left the potential's cell as it was.", "In our tests the cohesive energies of 22 transition metals missed by 0.4 eV per atom on average, and a compound carries its elements' errors in proportion.", "The states at the Fermi level are averaged over about 0.1 eV.", "The formation energy is relative to ω-Ti (lower in r²SCAN than its usual form), bcc V and fcc Rh.", "r²SCAN can give a metal moments that are too large, or that the real one lacks, and can choose the wrong order."], "structure": {"cell": {"a": 2.865, "b": 6.75, "c": 5.848}, "sites": [["Ti", "2a", 0, 0, 0], ["V", "2a", 0, 0, 0.4381], ["Rh", "4e", 0.5, 0.2191, 0.7208]], "relaxed_in": "r²SCAN", "before_relaxation": {"source": "a calculated one from the Open Quantum Materials Database", "space_group": "Amm2", "cell": {"a": 2.865, "b": 6.762, "c": 5.877}, "sites": [["Ti", "2a", 0, 0, 0], ["V", "2a", 0, 0, 0.4353], ["Rh", "4e", 0.5, 0.2189, 0.7194]]}}, "values": {"formation_energy_eV_per_atom": -0.639, "energy_above_hull_meV_per_atom": 41, "cohesive_energy_eV_per_atom": 5.7, "band_gap_eV": 0.0, "states_at_fermi_level_per_eV_per_atom": 0.52, "unenhanced_sommerfeld_coefficient_mJ_per_K2_per_mol_of_atoms": 1.23, "density_g_per_cm3": 8.94, "volume_Å3_per_atom": 14.14, "magnetic_order": "antiferromagnetic", "kind_of_order_is_decided_in_this_method": true, "net_moment_μB_per_formula_unit": 0.0, "dimensions_of_bonding": 3, "is_polar": true, "nearest_neighbours_Å": {"Ti–V": 2.56, "Ti–Rh": 2.63}, "neighbours": {"Ti": "4 V (1 at 2.56, 1 at 3.29 and 2 at 3.39 Å), 8 Rh (4 at 2.63 and 4 at 2.70 Å) and 2 Ti at 2.87 Å", "V": "4 Ti (1 at 2.56, 1 at 3.29 and 2 at 3.39 Å), 8 Rh (4 at 2.64 and 4 at 2.69 Å) and 2 V at 2.87 Å", "Rh": "4 Ti (2 at 2.63 and 2 at 2.70 Å), 4 V (2 at 2.64 and 2 at 2.69 Å) and 5 Rh (2 at 2.87, 2 at 2.95 and 1 at 2.96 Å)"}, "lowest_mixture_of_other_formulas": [{"formula": "Ti3Rh5", "space_group": "Pbam", "share_of_atoms": 0.667, "formation_energy_eV_per_atom": -0.838, "structure_is_from": "the Materials Project"}, {"formula": "V3Rh", "space_group": "Pm-3n", "share_of_atoms": 0.333, "formation_energy_eV_per_atom": -0.365, "structure_is_from": "the Materials Project"}], "energy_above_that_mixture_meV_per_atom": 41}, "notes_on_the_results": {"notes": ["Another structure of this formula, one built by analogy with a form of TiMnRh₂, in space group Fm-3m, lies 95 meV per atom above the crystal."]}, "run_times": {"relaxation_and_ground_state": ["The learned potential PET-OMat, first guess at the structure, which DFT may not use (4 atoms): 11 s on 4 vCPUs (AMD EPYC).", "r²SCAN single point, 10 runs: from 6 s (4 atoms, 576 k-points, light settings) to 30 s (8 atoms, 288 k-points, spin-polarised, light settings) on 4 vCPUs (AMD EPYC), summing to 2.6 min.", "r²SCAN single point, 5 runs (spin-polarised): from 15 s (16 atoms, 144 k-points, light settings) to 55 s (16 atoms, 1,024 k-points) on 16 vCPUs (AMD EPYC), summing to 2.4 min.", "r²SCAN relaxation, 5 runs (spin-polarised): from 7 s (4 atoms, 686 k-points, 6 steps) to 1.8 min (16 atoms, 1,024 k-points, 3 steps) on 16 vCPUs (AMD EPYC), summing to 3.4 min.", "r²SCAN single point with band energies (8 atoms, 2,048 k-points, bands at 328 k-points, spin-polarised): 45 s on 16 vCPUs (AMD EPYC).", "Together these used 1.9 vCPU-hours."]}}